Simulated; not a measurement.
{"formula": "Ca2Pd3Sn5", "space_group": "Cmc2_1", "property": "orbital make-up of the electronic states", "method": {"name": "r²SCAN, with Löwdin's projections of the states", "program": "our DFT code", "known_error": "In our tests on 61 crystals, our DFT code and VASP agreed within 0.05 eV on a centre and 1 point on a share nine times in ten, but another choice of orbitals often changes a share by 10 to 60% of itself, and typically moves a centre by 0.1 eV, or by 0.3 for an early metal's d and 0.7 for a metal's p."}, "notes": ["Our DFT code projects the states on free atoms' orbitals, made orthogonal by Löwdin's method, and our own script averages over energy, so counts and shares are approximate.", "A shell's centre is the mean energy of the middle 80% of its filled states, over all its element's atoms, and its marks are the means around their 10% and 90% points. Its count includes its share of the bonds, so a formally empty shell has one too.", "Energies are from the Fermi level, and states are counted down to −12 eV, or −17 for Sn 5s and Sn 5p. A shell may have gaps between its marks, so its centre is a mean and needn't be a level. Weight in a distant band can pull a mark far out, and the centre too.", "Densities of states are of both spins, and are converged to about 5%, except beside narrow peaks and in dips. Those at the Fermi level are averaged over about 0.1 eV, so beside a steep edge they take in its tail.", "The rest of the states lies in shells that aren't named, such as most elements' outer s, or in no orbital, as between the atoms. Most metals' empty p shells aren't projected on, so their neighbours' counts and shares take in part of that weight.", "The empty d shell of Ca is projected on for the shares, and not for the counts.", "The d shell of Ca is wide enough to take in part of the neighbours' states, so its weight at the Fermi level can be too high.", "These states are calculated without spin–orbit coupling, which would split Sn 5p."], "structure": {"cell": {"a": 4.502, "b": 26.647, "c": 7.411}, "sites": [["Ca", "4a", 0, 0.0238, 0], ["Ca", "4a", 0, 0.3264, 0.0331], ["Pd", "4a", 0, 0.1077, 0.7456], ["Pd", "4a", 0, 0.2779, 0.5402], ["Pd", "4a", 0, 0.4495, 0.7823], ["Sn", "4a", 0, 0.0962, 0.3796], ["Sn", "4a", 0, 0.2057, 0.83], ["Sn", "4a", 0, 0.2089, 0.2496], ["Sn", "4a", 0, 0.3812, 0.4934], ["Sn", "4a", 0, 0.4512, 0.1633]], "relaxed_in": "r²SCAN", "starting_structure": "a calculated one from the Alexandria database"}, "values": {"filled_shells": {"Pd 4d": {"electrons_per_atom": 9.4, "centre_eV": -3.49, "lower_mark_eV": -4.8, "upper_mark_eV": -2.1}, "Sn 5s": {"electrons_per_atom": 1.5, "centre_eV": -7.35, "lower_mark_eV": -9.6, "upper_mark_eV": -2.0}, "Sn 5p": {"electrons_per_atom": 2.8, "centre_eV": -2.96, "lower_mark_eV": -6.5, "upper_mark_eV": -0.6}}, "states_at_the_fermi_level_per_eV_per_atom": 0.29, "mean_states_per_eV_per_atom_in_ranges_from_the_fermi_level": {"−1.5 to 0 eV": 0.46, "−0.3 to 0 eV": 0.31, "0 to 0.3 eV": 0.26, "0 to 1.5 eV": 0.33}, "shares_at_the_fermi_level_percent": {"Sn 5p": 52, "Ca 3d": 15, "Pd 4d": 15, "Sn 5s": 10, "the rest": 8}, "states_at_the_fermi_level_per_eV_per_atom_of_its_element": {"Ca 3d": 0.23, "Pd 4d": 0.14, "Sn 5s": 0.061, "Sn 5p": 0.3}}, "ground_state": {"method": "r²SCAN", "program": "our DFT code", "energy_above_hull_meV_per_atom": 0, "magnetic_order": "none"}, "notes_on_the_results": {"notes": ["Within 1.5 eV of the Fermi level the density of states, per eV and atom and averaged over about 0.1 eV, is highest (0.55) at −1.30 eV. Within 1.5 eV of the Fermi level it is lowest (0.19) at +0.50 eV."]}, "run_times": {"this_property": ["Our DFT code, r²SCAN single point with density of states, 2 runs (20 atoms, 320 k-points, 2,025-point k-mesh for the density of states): 5.1 to 6.0 min each on 16 vCPUs (AMD EPYC).", "Of these, the runs added for the analysis of the shells (methods run: r²SCAN) used 82 vCPU-minutes.", "Of these, the runs added for the analysis of the Fermi level (methods run: r²SCAN) used 96 vCPU-minutes.", "A calculation may also rest on runs that weren't added for it."]}}